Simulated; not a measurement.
{"formula": "MgZn3Se4", "space_group": "P-43m", "property": "a dopant's or impurity's charge states, levels and formation energy", "of": {"defect": "interstitial Cu"}, "series": ["Guests between the atoms in MgZn3Se4 (P-43m)", "Cu between the atoms in different crystals"], "results": {"r²SCAN": {"method": {"name": "r²SCAN supercell at one k-point, searched from several starting structures in PBEsol, corrected for its size, and set against HSE06's band edges, with the energies of the states that are stable or nearly so from a larger supercell of 96 atoms", "program": "VASP 6.6.1 for the supercells and the alignment of the band edges, and our DFT code for the host's permittivities, gap in HSE06 and competing phases, with our own scripts for the search, the relaxations and the size correction", "known_error": "As it's run here, against 10 measured levels of interstitials (all in Si or Ge), this method was 0.08 eV off on average, or 7% of the gap (18% at worst), where guessing mid-gap is 27% off. Any that it didn't find in the gap (2) count as at its edge. That passed our mark. The tests of the method as it's run here weren't blind: the calculation, and our rules for which values count, were refined after results on those cases had been seen, though nothing was fitted to them. Formation energies were checked only for 8 interstitial 3d metals in Si, and were 0.43 eV (16%) from measured ones on average, and mostly too low.", "formation_energies": "They are VASP's, all shifted by under 0.01 eV, which is our DFT code's difference from it on single points at a charge of +1, each with its own elements. That is because VASP's PAW files here are lighter."}, "values": {"host_band_gap_in_HSE06_eV": 2.64, "stable_charges": [1, 0], "transition_levels": [{"charges": "+1/0", "rests_on": "a hydrogen-like model with r²SCAN's band mass", "above_valence_band_eV": 2.61, "below_conduction_band_eV": 0.03, "kind": "shallow donor"}], "formation_energy_with_fermi_level_at_valence_band_top_eV": {"+2": 0.47, "+1": -0.18, "0": 2.43}, "formation_energy_with_fermi_level_in_mid_gap_eV": 1.14, "growth_for_these_energies": {"favours_the_defect": "most", "chemical_potentials_from_elements_at_0_K_eV": {"Cu": 0.0}, "in_equilibrium_with": ["elemental Cu"]}}, "bader_charges": {"method": "Bader's partition of r²SCAN's density in our DFT code, on VASP's structures and spins, in units of e. They are usually much smaller than formal charges.", "by_the_cell's_charge": {"+1": {"guest": 0.35, "nearest_neighbours": [{"element": "Mg", "count": 2, "mean_charge": 1.65, "in_the_perfect_crystal": 1.64}, {"element": "Zn", "count": 4, "mean_charge": 0.85, "in_the_perfect_crystal": 0.84}, {"element": "Se", "count": 4, "mean_charge": -1.02, "in_the_perfect_crystal": -1.04}]}}}, "second_code": {"method": "Our DFT code repeated the stable states in r²SCAN as single points on VASP's structures and spins, with its own PAW files and its own energies of the elements. It then searched each for a lower electronic state, with the spin free and the atoms held. The structures, the band edges, any change in a larger supercell and any hydrogen-like estimate are taken from the first calculation, so those aren't checked.", "formation_energy_from_the_elements_in_mid_gap": {"VASP_eV": 1.15, "dft_eV": 1.14, "difference_as_percent": -0.3}, "search_by_charge": {"+1": "It found no state more than 0.05 eV lower."}}}, "HSE06": {"method": {"name": "HSE06 supercell at one k-point, with the atoms relaxed from where r²SCAN left them after a search in PBEsol, and corrected for its size, with r²SCAN's changes of energy in a larger supercell of 96 atoms", "program": "Our DFT code, after the semilocal runs in VASP 6.6.1, with our own scripts for the search, the relaxations and the size correction", "known_error": "As it's run here, against 9 measured levels of interstitials (all in Si or Ge), this method was 0.13 eV off on average, or 12% of the gap (28% at worst), where guessing mid-gap is 26% off. Any that it didn't find in the gap (2) count as at its edge. That missed our pass mark, since it lacked over a fifth of the levels. It gave no value for 1 more. The tests of the method as it's run here weren't blind: the calculation, and our rules for which values count, were refined after results on those cases had been seen, though nothing was fitted to them."}, "values": {"host_band_gap_eV": 2.64, "stable_charges": [1, 0], "transition_levels": [{"charges": "+1/0", "rests_on": "a hydrogen-like model with r²SCAN's band mass", "above_valence_band_eV": 2.61, "below_conduction_band_eV": 0.03, "kind": "shallow donor"}]}}, "DD-RSH-CAM": {"method": {"name": "DD-RSH-CAM supercell at one k-point, with the atoms relaxed from where r²SCAN left them after a search in PBEsol, and corrected for its size, with r²SCAN's changes of energy in a larger supercell of 96 atoms", "program": "Our DFT code, after the semilocal runs in VASP 6.6.1, with our own scripts for the search, the relaxations and the size correction", "known_error": "As it's run here, against 9 measured levels of interstitials (all in Si or Ge), this method was 0.23 eV off on average, or 20% of the gap (54% at worst), and mostly too high, where guessing mid-gap is 26% off. Any that it didn't find in the gap (2) count as at its edge. That missed our pass mark, since it lacked over a fifth of the levels. It gave no value for 1 more. The tests of the method as it's run here weren't blind: the calculation, and our rules for which values count, were refined after results on those cases had been seen, though nothing was fitted to them."}, "values": {"host_band_gap_eV": 3.37, "stable_charges": [1, 0], "transition_levels": [{"charges": "+1/0", "rests_on": "a hydrogen-like model with r²SCAN's band mass", "above_valence_band_eV": 3.34, "below_conduction_band_eV": 0.03, "kind": "shallow donor"}]}}}, "agreement": "The functionals r²SCAN, HSE06 and DD-RSH-CAM agree that this defect can turn positive (a donor level), and that it is stable at a charge of +1 and 0. A level counts here however deep it is, and needn't dope the crystal. The one level that can be compared is (+1/0): r²SCAN, HSE06 and DD-RSH-CAM make it shallow by the same hydrogen-like model, and differ by under 1% of the gap. These results aren't independent: the hybrids start from r²SCAN's structures and spins, or from each other's, and try no other charge, and r²SCAN takes HSE06's band edges.", "formation_energy_from_the_elements_in_mid_gap": {"about": "The guest comes from its element at 0 K, and any atom that it replaces returns to its own, so no compound limits their chemical potentials. The Fermi level is in the middle of HSE06's gap, and each method has its own lowest charge there. The elements have r²SCAN's structures and magnetic orders in each method, but for weak moments and moves worth under 0.05 eV, and any change that r²SCAN found in a larger supercell is added in each. Unless it's noted otherwise, the r²SCAN and rev-vdW-DF2 values are VASP's, shifted by our DFT code's difference from it on single points in r²SCAN. The HSE06 value comes from the same code and supercells as its levels, with no dispersion forces. The rev-vdW-DF2 value comes from single points in VASP on r²SCAN's structures and spins, at each charge within 0.5 eV of the lowest in r²SCAN. HSE06's and rev-vdW-DF2's formation energies haven't been checked against measurements.", "r²SCAN": {"program": "VASP, shifted towards our DFT code", "charge": 1, "energy_eV": 1.14}, "HSE06": {"program": "our DFT code", "charge": 1, "energy_eV": 0.82, "by_charge_with_fermi_level_at_valence_band_top_eV": {"+1": -0.5}}, "rev-vdW-DF2": {"program": "VASP, shifted towards our DFT code", "charge": 1, "energy_eV": 1.12}, "agreement": {"on_the_sign": "they agree", "spread_eV": 0.32, "spread_as_percent_of_the_mean_size": 31}}, "explaining_quantities": {"about": "These are for the first supercell, and the charges that came out stable, except those whose energy is only an estimate. Each functional relaxes from the last one's structure, and stops once it's predicted to gain under 8 meV more (16 in r²SCAN, after its first step), so distances may be a few hundredths of an Å off its own minimum, or still the last one's. One k-point can split bonds that should be equal, by as much as 6% for a soft centre in a narrow gap, and so a splitting of that size doesn't show a real distortion. A guest's move off its site may be false too. Orbitals are Kohn–Sham ones at the supercell's one k-point, which misses the band edges, and count from that functional's own valence-band top with no correction for the cell's charge, so they aren't transition levels. The nearest atoms needn't all be bonded.", "host_band_edges_on_r²SCAN's_structure_with_the_mean_potentials_aligned": {"r²SCAN": {"valence_band_top_eV": 0.0, "conduction_band_bottom_eV": 2.12}, "HSE06": {"valence_band_top_eV": -0.35, "conduction_band_bottom_eV": 2.29}}, "host_static_permittivity_in_r²SCAN_principal_values": [8.8, 8.8, 8.8], "r²SCAN": {"moments_and_shares": "within VASP's atomic spheres", "by_charge": {"+1": {"no_atom_moved_in_this_functional": true, "nearest_atoms_Å": {"Se": [2.49, 2.49, 2.51, 2.53], "Zn": [2.88, 2.89, 2.94, 2.95], "Mg": [2.95, 2.97]}, "largest_move_of_a_host_atom_Å": 0.12, "the_cell's_moment_μB": 0, "highest_filled_orbital": {"eV": -0.21, "percent_on_the_guest": 44}, "lowest_empty_orbital": {"eV": 3.1, "percent_on_the_guest": 20}}}}, "HSE06": {"moments_and_shares": "Hirshfeld's and Voronoi's, in our DFT code", "by_charge": {"+1": {"nearest_atoms_Å": {"Se": [2.5, 2.5, 2.51, 2.53], "Zn": [2.89, 2.9, 2.94, 2.96], "Mg": [2.96, 2.97]}, "largest_move_of_a_host_atom_Å": 0.11, "the_cell's_moment_μB": 0, "highest_filled_orbital": {"eV": -0.38, "percent_on_the_guest": 10}, "lowest_empty_orbital": {"eV": 3.73, "percent_on_the_guest": 17}}}}, "DD-RSH-CAM": {"moments_and_shares": "Hirshfeld's and Voronoi's, in our DFT code", "by_charge": {"+1": {"nearest_atoms_Å": {"Se": [2.5, 2.5, 2.51, 2.53], "Zn": [2.9, 2.91, 2.95, 2.96], "Mg": [2.96, 2.98]}, "largest_move_of_a_host_atom_Å": 0.11, "the_cell's_moment_μB": 0, "highest_filled_orbital": {"eV": -0.44, "percent_on_the_guest": 3}, "lowest_empty_orbital": {"eV": 4.5, "percent_on_the_guest": 16}}}}}, "structure": {"host": {"relaxed_in": "r²SCAN", "relaxed_by": "our DFT code", "cell": {"a": 5.738}, "sites": [["Mg", "1a", 0, 0, 0], ["Zn", "3c", 0, 0.5, 0.5], ["Se", "4e", 0.2562, 0.2562, 0.2562]], "starting_structure": "an ordered model of a disordered alloy, made by putting other elements into a structure from the Materials Project or the Crystallography Open Database and relaxing it with the learned potential PET-OMat"}, "defect_in_r²SCAN": {"supercell_vectors_Å": [[-5.738, -5.738, 5.738], [-5.738, 5.738, 5.738], [-5.738, 0.0, -11.475]], "the_16_nearest_atoms_from_the_guest_by_charge_Å": {"+1": [["Se", -1.43, 1.45, 1.43], ["Se", 1.41, -1.49, 1.41], ["Se", 1.41, 1.44, -1.5], ["Se", -1.42, -1.47, -1.49], ["Zn", -0.01, -0.02, 2.88], ["Zn", -0.01, 2.89, -0.04], ["Zn", -0.01, -2.94, -0.04], ["Zn", -0.01, -0.02, -2.95], ["Mg", 2.95, -0.02, -0.04], ["Mg", -2.97, -0.01, -0.03], ["Se", 1.4, 1.45, 4.22], ["Se", 1.4, 4.24, 1.43], ["Se", -1.41, -1.49, 4.25], ["Se", -1.42, 4.24, -1.5], ["Se", -1.4, -4.3, 1.44], ["Se", -1.42, 1.45, -4.3]]}}}, "notes": {"on all the methods": ["Charges from +3 to −1 were calculated, in a supercell of 48 atoms whose images lie 9.9 Å apart. There, at one mean-value k-point, away from Γ, VASP relaxed 86 defect structures with PBEsol, and then, with r²SCAN, the best at each charge that the defect held. A relaxation stops, often at its first step in the second functional, once it is predicted to gain under 4 meV more in the first or 8 meV in the second (16 after its first step), and that gain is counted. One that runs out of steps may have up to 50 meV left. The size correction (after Kumagai and Oba) uses a static permittivity of 8.8. Of the structures in PBEsol, 52 began from random places, at charges of +2, +1 and 0. An earlier best structure at each such charge was also relaxed further in PBEsol, towards a tolerance of 0.2 meV. Where PBEsol left other forms near the best there, the lowest few were relaxed in r²SCAN too. Last, ten in PBEsol began from the best structure of a nearby charge. That stage found no clearly lower state that is counted. Since the first supercell's size can decide between close structures, two more of them, at a charge of +1, were relaxed in r²SCAN in a larger one too. No clearly lower state came of that.", "Only its likeliest places and some random ones were calculated, so a lower one may have been missed.", "A guest that takes a host atom's site, and leaves that atom between the others, can count as this defect too, but the search often misses such forms. The values aren't compared with those of the two as separate defects, which may cost less.", "Only the nearest neighbours are listed, so longer bonds may be left out.", "Every value leaves out spin–orbit coupling, which in r²SCAN narrows the host's gap by 0.12 eV (6%).", "The host was relaxed with its symmetry kept. On a coarser k-mesh that both codes took, VASP's gap with the supercell's PAW files differs from our DFT code's in HSE06 by −0.017 eV (−0.7%), and in DD-RSH-CAM by −0.040 eV (−1.2%).", "DD-RSH-CAM's share of exact exchange comes from the electronic permittivity in r²SCAN, and wasn't made self-consistent. Fitted to the screening in the random-phase approximation on r²SCAN's bands, its inverse range is 1.21 Å⁻¹.", "The search can still miss a lower structure. In 91 settled defects of a random sample, twelve further random starting structures at each charge that they held lowered the least energy at some Fermi level by over 0.1 eV in 11, in r²SCAN's first supercell. The median of those falls was 0.4 eV (17% of the gap), and the largest 1.9 eV. Counting unstable charges too, 27 of 424 states fell by over 0.1 eV. This record's search had one more round than was tested there, and how often that still misses a structure wasn't measured.", "To scale any error here, 0.1 eV is 3.8% of this crystal's gap in HSE06. The tests and other runs of ours that the methods' notes cite mostly used earlier builds of the programs."], "on r²SCAN": ["Aligned by the mean electrostatic potential, HSE06's valence-band top lies 0.35 eV below r²SCAN's, and its conduction-band bottom 0.17 eV above r²SCAN's, whose gap is 2.12 eV with the supercell's settings. Unless it is said below, a deep level stays put while those edges move, so its depth changes by that edge's shift.", "With r²SCAN, VASP also relaxed the states that are stable or nearly so in a larger supercell, of 96 atoms whose images lie 14.1 Å apart, and corrected them likewise. That changed their energies by −0.01 eV at +1. The results include those changes, while the structures are the first cell's. Any other charge takes the change of the nearest one that was repeated. Counting from the valence-band top, the first cell alone gave (+1/0) shallow, about 0.028 eV from the conduction-band bottom by a hydrogen-like model.", "The level (+1/0) is shallow: no deeper state of its electron was found by a search that began in PBEsol, and a hydrogen-like model with a calculated band mass of 0.16 free-electron masses binds it by roughly 0.028 eV.", "At a charge of +1, it has 4 Se at 2.49 to 2.53 Å, 4 Zn at 2.88 to 2.95 Å and 2 Mg at 2.96 Å.", "Where Cu has a partly filled d or f shell, its levels are less sure, since r²SCAN misplaces such a shell.", "With the Fermi level at the valence-band top, the formation energy is 1.90 eV at a charge of +3 and 5.89 eV at −1. By these runs those charges are never stable, and in a larger cell the defect may not keep them.", "With the Fermi level less than 0.18 eV above the valence-band top its energy is below zero, so it would form until it had pushed the Fermi level back.", "At a charge of +2, where it isn't stable, the last carriers may be the band's own, which only so small a cell holds near the defect. HSE06 often makes so wide a gap too narrow, by a few tenths of an eV or, in the widest, by over 2 eV, so levels may lie further from one edge or both than is given, and one just inside the true gap may be missed. The edges' error also passes into the formation energies of charged states, and of those with a shallow or localised carrier.", "The chemical potentials rest on energies at 0 K in r²SCAN, by our DFT code, of the elements, the host and any competing phases, each relaxed within its symmetry and searched for lower magnetic states in small cells. Those phases were picked from lists of known and predicted crystals by earlier calculations and learned potentials' estimates, so one may have been missed. Unmeasured cells that seem to be only the host with a little of the guest weren't counted."], "on HSE06": ["Our DFT code then relaxed the perfect cell and five of the defect's structures in HSE06, on the same lattice. The perfect cell's atoms hardly moved. The valence-band top and the gap of 2.64 eV are HSE06's by our DFT code for the crystal's own cell, whose atoms were relaxed likewise, but on a k-mesh and with its symmetry kept. That hardly changed the gap.", "At each structure's end our DFT code searched for a lower electronic state, with the net spin free. The atoms were held in that search, so it can miss a state that is lower only once they have moved. At a charge of +3 it found a state 0.08 eV lower, with a net moment of 2.0 μB, which isn't counted, since a carrier is in a band or a wide orbital there, which gains too much by exchange with itself in so small a cell.", "With r²SCAN, VASP also relaxed the states that are stable or nearly so in a larger supercell, of 96 atoms whose images lie 14.1 Å apart, and corrected them likewise. That changed their energies by −0.01 eV at +1. HSE06 wasn't run in that cell, and its energies at those charges are given the same changes. Any other charge takes the change of the nearest one that was repeated.", "As the Fermi level rises through the gap, the defect's charge goes from +1 to 0. (+1/0) is shallow: no deeper state of its electron was found, and a hydrogen-like model with a calculated band mass of 0.16 free-electron masses binds it by roughly 0.028 eV. No negative state was found to be stable in the gap.", "Counting from the valence-band top, the study from r²SCAN's energies, in the same gap, has (+1/0) shallow, about 0.028 eV from the conduction-band bottom by a hydrogen-like model.", "At a charge of +1, it has 4 Se at 2.50 to 2.53 Å, 4 Zn at 2.89 to 2.96 Å and 2 Mg at 2.97 Å.", "The defect's own relaxation in HSE06 gained 0.02 eV at +3, 0.04 eV at +2, 0.01 eV at +1, 0.01 eV at 0 and 0.02 eV at −1.", "Where Cu has a partly filled d or f shell, its levels are less sure, since its starting structures and spins come from semilocal functionals, and a hybrid too can misplace such a shell.", "A shallow level's depth isn't the hybrid's own, since the model takes the mass and permittivity that the study in r²SCAN used. HSE06 often makes so wide a gap too narrow, by a few tenths of an eV or, in the widest, by over 2 eV, so levels may lie further from one edge or both than is given, and one just inside the true gap may be missed."], "on DD-RSH-CAM": ["Our DFT code then relaxed the perfect cell and five of the defect's structures in DD-RSH-CAM, on the same lattice. The perfect cell's atoms moved by up to 0.02 Å, which gained 0.03 eV, and the defect's structures were given the same moves beforehand. The valence-band top and the gap of 3.37 eV are DD-RSH-CAM's by our DFT code for the crystal's own cell, whose atoms were relaxed likewise, but on a k-mesh and with its symmetry kept. That widened the gap by 0.01 eV. DD-RSH-CAM's share of exact exchange falls from 100% at short range to 17% at long range, which is the inverse of the crystal's electronic permittivity, and is half way between at 0.4 Å.", "At each structure's end our DFT code searched for a lower electronic state, with the net spin free. The atoms were held in that search, so it can miss a state that is lower only once they have moved. For the states that count it found none more than 0.03 eV lower.", "With r²SCAN, VASP also relaxed the states that are stable or nearly so in a larger supercell, of 96 atoms whose images lie 14.1 Å apart, and corrected them likewise. That changed their energies by −0.01 eV at +1. DD-RSH-CAM wasn't run in that cell, and its energies at those charges are given the same changes. Any other charge takes the change of the nearest one that was repeated.", "As the Fermi level rises through the gap, the defect's charge goes from +1 to 0. (+1/0) is shallow: no deeper state of its electron was found, and a hydrogen-like model with a calculated band mass of 0.16 free-electron masses binds it by roughly 0.028 eV. No negative state was found to be stable in the gap (though the crossing (+1/−1) lies only 0.47 eV inside the conduction band).", "Counting from the valence-band top, the study from r²SCAN's energies, in HSE06's gap of 2.6 eV, has (+1/0) shallow, about 0.028 eV from the conduction-band bottom by a hydrogen-like model.", "At a charge of +1, it has 4 Se at 2.50 to 2.53 Å, 4 Zn at 2.90 to 2.96 Å and 2 Mg at 2.97 Å.", "In DD-RSH-CAM some of the charge is in a band at a charge of +3, so that state is left out.", "The defect's own relaxation in DD-RSH-CAM gained 0.11 eV at +2, 0.01 eV at +1, 0.02 eV at 0 and 0.03 eV at −1.", "Where Cu has a partly filled d or f shell, its levels are less sure, since its starting structures and spins come from semilocal functionals, and a hybrid too can misplace such a shell.", "A shallow level's depth isn't the hybrid's own, since the model takes the mass and permittivity that the study in r²SCAN used."]}, "run_times": ["HSE06 single point, with a search for lower states, in our DFT code (48 atoms): 452 s on 8 vCPUs (Intel Xeon).", "HSE06 relaxation, with a search for lower states, in our DFT code, 6 runs (48 to 49 atoms): 89 to 2,565 s each on 8 vCPUs (AMD EPYC, Intel Xeon).", "HSE06 band edges of the host in our DFT code, 2 runs (8 atoms): 18 to 49 s each on 16 vCPUs (Intel Xeon).", "HSE06 relaxation of the host's own cell in our DFT code (8 atoms): 14 s on 8 vCPUs (AMD EPYC).", "DD-RSH-CAM single point, with a search for lower states, in our DFT code (48 atoms): 459 s on 8 vCPUs (Intel Xeon).", "DD-RSH-CAM relaxation, with a search for lower states, in our DFT code, 6 runs (48 to 49 atoms): 380 to 6,809 s each on 8 vCPUs (AMD EPYC, Intel Xeon).", "DD-RSH-CAM band edges of the host in our DFT code, 2 runs (8 atoms): 22 to 24 s each on 16 vCPUs (Intel Xeon).", "DD-RSH-CAM relaxation of the host's own cell in our DFT code (8 atoms): 32 s on 8 vCPUs (Intel Xeon).", "HSE06 single point of a reference in our DFT code (1 atoms): 14 s on 8 vCPUs (AMD EPYC).", "r²SCAN single point, with a search for lower states, in our DFT code, 2 runs (48 to 49 atoms): 40 to 49 s each on 8 vCPUs (AMD EPYC).", "r²SCAN single point of a reference in our DFT code (1 atoms): 4 s on 8 vCPUs (AMD EPYC)."]}